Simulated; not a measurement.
{"formula": "La2SnSe", "space_group": "I4_1/amd", "property": "Bader charges", "method": {"name": "r²SCAN+rVV10, with Bader's analysis of the density", "program": "our DFT code", "known_error": "In our tests on over 100 crystals, our DFT code's and VASP's mean charges of an element differed by 0.01 e in the median, and by about 0.3 e at most, in perchlorates, where our DFT code's match a calculation with all the electrons."}, "notes": ["A Bader charge is not an oxidation state: in a salt it's usually smaller, and in an alloy it also counts how the atoms share the space.", "Our own script averages the atoms' charges, and gives any maximum of the density on a bond between two like atoms of a non-metal or metalloid to those atoms.", "Electrons between the atoms, as in an electride, count as an atom's unless the density has a maximum there.", "The values leave out spin–orbit coupling."], "values": {"mean_charges_e": {"La": 1.55, "Sn": -1.68, "Se": -1.41}, "mean_basin_volumes_Å3": {"La": 24.6, "Sn": 43.3, "Se": 35.3}}, "structure": {"origin_choice": 2, "cell": {"a": 6.344, "c": 12.69}, "sites": [["La", "8e", 0, 0.25, 0.1295], ["Sn", "4a", 0, 0.75, 0.125], ["Se", "4b", 0, 0.25, 0.375]], "relaxed_in": "r²SCAN+rVV10", "starting_structure": "a calculated one from the Alexandria database"}, "ground_state": {"method": "r²SCAN+rVV10", "program": "our DFT code", "energy_above_hull_meV_per_atom": 11, "magnetic_order": "none"}, "run_times": {"this_property": ["Our DFT code, r²SCAN+rVV10 single point with Bader charges (8 atoms, 392 k-points): 30 s on 4 vCPUs (AMD EPYC)."]}}